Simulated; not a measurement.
{"step": "H2O* + O* → 2 OH*", "face": "HfN(100)", "about": "Part of a network of reactions for the thermal atomic layer deposition of HfN on itself. The slab was cut from the crystal at rev-vdW-DF2's lattice (a = 4.529 Å), and is 6.9 Å thick, with its lowest 50% of atoms held and Hf and N outermost. In rev-vdW-DF2 it had the lowest surface energy of 6 endings with the film's own formula, of 6 low-index faces that aren't polar, each in its smallest cell. In rev-vdW-DF2's tests of this slab with Cl, CO and an adatom, a finer k-mesh than the energies' moved an energy of adsorption by up to 0.02 eV (1.1%), a wider cell (where the site was the same) by 0.01 eV (0.6%), and more held layers by 0.07 eV (3.0%), where the percentages are of those energies' mean size. Its low work function can bring the program's warning of density in the vacuum, but 7.5 Å more vacuum moved the energies of NH₃, NH₂ and Br by at most 0.001 eV (0.1% of their binding). Vibrations are taken on a rigid slab, so by the reduced mass the stretch of a bond to one of its N, other than H's, can be a quarter or more too low.", "method": "Plane-wave PAW DFT in our DFT code. rev-vdW-DF2 made the structures and vibrations, from starts that learned potentials proposed, and r²SCAN+rVV10, optB88-vdW and RPBE are single points on those structures. optB88-vdW is close kin to rev-vdW-DF2, so their agreement shows little, and RPBE has no dispersion, so it binds large fragments too weakly. A star marks what is adsorbed. Each fragment is alone in its cell on a clean face, where a film that grows is crowded and rough. Energies are electronic, with no zero-point energy unless they say so. The slab is Hf40N40, with its lowest 40 atoms held, in a cell of 1.03 nm² by 22.5 Å, with a dipole correction. Its k-mesh is 2×2 shifted for structures and 3×3 for energies, which are extrapolated from a Gaussian smearing of 0.2 eV. Each energy had a search for lower electronic states. rev-vdW-DF2's also tested for a magnet, and the other methods have spin only where it found one. Wavenumbers are with the slab held still, so by the reduced mass the stretch of a bond to one of its atoms is too low, by up to about half where that atom is much the lighter. Reactants and products are each at their lowest found, and apart, from runs that aren't among those timed here. Atoms count as bonded within 1.22 times the sum of their covalent radii plus 0.1 Å, and hollows of different stacking aren't told apart.", "search": "The learned potential PET-MAD began 18 scans and 40 guesses with the bonds half made, and refined the lowest, which it also tried at 24 other places. Another learned potential climbed from 32 copies of the lowest tops. DFT tried 1 of the lowest paths, and a lower one may exist. Moves between sites and conformers are taken to be faster than the step. One calculator jumped between all these structures, which is the likely cause of any warning on its trajectory's energy.", "known_errors": ["Against 15 barriers of small molecules on Ru, Rh, Ir and NiAl, derived from measurements (three are those of functionals that match molecular beams, one of them RPBE), the mean absolute error was 0.41 eV (46% of the mean size) in rev-vdW-DF2, 0.50 (55%) in r²SCAN+rVV10, 0.35 (39%) in optB88-vdW and 0.16 (18%) in RPBE. On average rev-vdW-DF2 put the 7 from the gas 0.56 eV (77%) too low, the 5 splittings on the surface 0.29 eV (31%) too low and the 3 recombinations 0.28 eV (22%) too high. In rev-vdW-DF2, 29 differences between them of over 0.2 eV (0.87 on average) were 58% off, and 86% had the right sign. So rev-vdW-DF2 missed our pass mark (0.2 eV and 25%, with differences under 50% off and 85% right in sign). RPBE met it. Trends between faces are barely tested. No measured case had a halogen, a precursor or a large ligand, or was on Mo or a silicide.", "A random 162 steps were searched again on PET-MAD alone, about three times as hard and from another seed. In rev-vdW-DF2 its top was over 0.1 eV lower (about 14% of a typical barrier) in 24, and that much higher in 11. Only 10 of the lower ones were converged saddles that lead to the products, and those were at most 0.5 eV lower.", "As a test of the program alone, VASP made r²SCAN+rVV10 single points on the same structures for 1099 steps of smaller fragments without spin. Its barriers differed from our DFT code's by a mean 0.004 eV (0.6% of their mean size), and by at most 0.03."], "outcome": "The top is a saddle that was converged on DFT's forces, with a negative curvature along its mode. DFT relaxations from its two sides gave the structures before and after it. Those could stop at 0.05 eV/Å, so either may be a shelf and no true minimum.", "top_above_the_reactants_eV": {"rev-vdW-DF2": 0.24, "r²SCAN+rVV10": 0.26, "optB88-vdW": 0.26, "RPBE": 0.37, "range": "0.13 eV, 46% of their mean size (0.02 eV without RPBE)"}, "reaction_energy_eV": {"rev-vdW-DF2": -1.52, "r²SCAN+rVV10": -1.63, "optB88-vdW": -1.53, "RPBE": -1.48, "range": "0.15 eV, 10% of their mean size (0.11 eV without RPBE)", "signs": "agree"}, "rates": {"about": "By transition-state theory, at kT/h over the highest in free energy of the top and the two sides, with no tunnelling, diffusion or count of equivalent paths. Where two fragments meet, a constant is per site, and is to be multiplied by both coverages. The adsorbate's atoms vibrate harmonically on a rigid slab, with imaginary modes and those under 50 cm⁻¹ raised to that, which understates the entropy of what is loosely bound.", "°C": [200, 300, 400], "forward": {"rev-vdW-DF2_zero_point_change_to_the_top_eV": 0.0, "rev-vdW-DF2_prefactor_over_the_top_at_300_°C_per_s": "1.9e+12", "log10_rate_constant_per_s": {"rev-vdW-DF2": [9.7, 10.1, 10.5], "r²SCAN+rVV10": [9.5, 10.0, 10.3], "optB88-vdW": [9.5, 10.0, 10.3], "RPBE": [8.3, 9.0, 9.5], "range": [1.4, 1.1, 1.0], "range_without_RPBE": [0.2, 0.1, 0.2]}}, "backward": {"rev-vdW-DF2_zero_point_change_to_the_top_eV": 0.07, "rev-vdW-DF2_prefactor_over_the_top_at_300_°C_per_s": "5.7e+11", "log10_rate_constant_per_s": {"rev-vdW-DF2": [-7.6, -4.3, -2.0], "r²SCAN+rVV10": [-9.1, -5.5, -3.0], "optB88-vdW": [-8.0, -4.6, -2.2], "RPBE": [-8.6, -5.1, -2.7], "range": [1.5, 1.2, 1.0], "range_without_RPBE": [1.5, 1.2, 1.0]}}}, "in_rev-vdW-DF2": {"apart": {"H2O*": "O to 1 Hf", "O*": "O to 1 Hf", "OH*": "O to 1 Hf"}, "along_the_path": {"before": {"eV_against_the_top_on_the_structures_mesh": -0.25, "parting_O1–H2_Å": 0.98, "forming_H2–O4_Å": 4.25, "bonded": "O to 1 Hf; O to 2 Hf"}, "top": {"eV_against_the_top_on_the_structures_mesh": 0.0, "parting_O1–H2_Å": 0.98, "forming_H2–O4_Å": 3.53, "bonded": "O to 1 Hf; O to 2 Hf"}, "after": {"eV_against_the_top_on_the_structures_mesh": -1.86, "parting_O1–H2_Å": 2.1, "forming_H2–O4_Å": 0.98, "bonded": "O to 1 Hf (×2)"}}, "at_the_top": {"bonds_to_the_slab_Å": {"O1–Hf(s)": [2.36], "O4–Hf(s)": [1.88, 2.7]}, "own_bonds_Å": {"O1–H2": 0.98, "O1–H3": 0.98}, "bader_charge_e": -1.2, "bader_charges_e": {"O1": -1.17, "H2": 0.58, "H3": 0.56, "O4": -1.18}, "work_function_eV": {"clean": 2.87, "with_it": 3.06}, "d_band_centre_of_the_bonded_atoms_when_clean_eV": 1.44, "largest_move_of_a_slab_atom_Å": 0.39, "wavenumbers_cm-1": "85i 78 108 172 235 263 424 533 673 1556 3530 3627", "structure_Å": "O1 0.00 0.00 2.29; H2 0.45 -0.79 2.67; H3 0.50 0.78 2.61; O4 1.30 -4.11 1.81; Hf(s) -0.08 -0.02 -0.07; Hf(s) 0.97 -3.14 0.23; Hf(s) 1.93 -6.01 0.00"}}, "run_times": ["a search for a fragment's poses with the learned potential PET-MAD (83 atoms): 117 s on 16 vCPUs (AMD EPYC).", "a search for a step's saddles with the learned potential PET-MAD (84 atoms): 2,279 s on 16 vCPUs (Intel Xeon).", "rev-vdW-DF2 search for a saddle and its ends in our DFT code, with the learned potential PET-MAD choosing the steps, 2 runs (84 atoms): 262 to 833 s each on 16 vCPUs (AMD EPYC, Intel Xeon).", "rev-vdW-DF2 relaxation of a slab in our DFT code (80 atoms): 41 s on 16 vCPUs (AMD EPYC).", "rev-vdW-DF2 single point on a slab in our DFT code, with a search for lower electronic states, 3 runs (80 to 84 atoms): 29 to 774 s each on 16 vCPUs (AMD EPYC).", "r²SCAN+rVV10 single point on a slab in our DFT code, with a search for lower electronic states, 2 runs (80 to 84 atoms): 183 to 399 s each on 16 vCPUs (AMD EPYC, Intel Xeon).", "optB88-vdW single point on a slab in our DFT code, with a search for lower electronic states, 2 runs (80 to 84 atoms): 69 to 164 s each on 16 vCPUs (AMD EPYC, Intel Xeon).", "RPBE single point on a slab in our DFT code, with a search for lower electronic states, 2 runs (80 to 84 atoms): 48 to 51 s each on 16 vCPUs (AMD EPYC).", "searches for saddles and their ends with a learned potential, and not DFT (84 atoms): 43 s on one shared H100.", "rev-vdW-DF2 force constants of an adsorbate by finite differences in our DFT code (84 atoms): 540 s on 16 vCPUs (Intel Xeon)."]}